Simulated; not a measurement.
{"formula": "LiBaB3S6", "space_group": "Cc", "property": "phonon spectrum", "method": {"name": "harmonic phonons by finite displacements in r²SCAN", "program": "The DFT code for the forces and phonopy 4.13 for the interpolation, with our own scripts for the force constants and sums", "known_error": "In our tests of r²SCAN on insulators without moments, the highest optical frequency at Γ, without any longitudinal shift, was typically 1.3% from the measured one (91 crystals) and the entropy at 298 K 1.2% (62), with nine in ten within about 6 and 4%, but one soft polar mode was 30% too low."}, "notes": ["The force constants are from frozen waves at 6 distinct wavevectors, on a superlattice that is at least 16 Å across.", "The LO–TO splitting is from Born charges and ε∞ found by perturbation theory with r²SCAN.", "The optical frequencies at Γ are without the shift of the longitudinal modes.", "The sums over the modes are given whether or not the crystal survives to each temperature, and leave out anharmonicity and thermal expansion.", "An instability between the calculated wavevectors could be missed, as could a weak one to a uniform strain.", "The Debye temperature is that of a Debye spectrum with the same mean frequency, and can lie far from the usual one, which rests on the sound waves.", "The dispersion's lines are in the reciprocal axes of the conventional cell, and run from Γ up to the wave that doubles the primitive cell. A point with * is interpolated, which is least sure for the lowest branches, and can make a real mode imaginary. At ζ = 0 the longitudinal modes have their shift for that direction.", "Wavevectors q are in the reciprocal axes of the conventional cell.", "The remaining notes are on the crystal's structure and ground state.", "The gap in r²SCAN is typically 20 to 30% too narrow, by our tests."], "values": {"has_imaginary_modes": false, "highest_frequency_cm-1": 957, "optical_frequencies_at_gamma_cm-1": [35, 47, 49, 50, 68, 73, 74, 81, 83, 87, 93, 94, 110, 110, 114, 120, 130, 135, 141, 145, 153, 200, 201, 206, 207, 224, 236, 244, 245, 247, 248, 292, 295, 315, 317, 322, 322, 347, 349, 399, 405, 422, 422, 429, 433, 447, 448, 480, 481, 482, 483, 806, 806, 872, 874, 883, 886, 911, 914, 924, 929, 938, 945], "highest_longitudinal_frequency_at_gamma_cm-1": 957, "frequencies_at_zone_boundary_cm-1": {"q = (1/2, 1/2, 0)": [27, 39, 46, 49, 53, 55, 61, 66, 70, 76, 78, 85, 90, 94, 97, 107, 112, 117, 123, 128, 130, 139, 146, 149, 200, 202, 205, 213, 237, 239, 239, 242, 251, 259, 280, 281, 301, 311, 322, 330, 361, 366, 400, 406, 422, 423, 429, 433, 446, 449, 480, 481, 483, 483, 806, 807, 870, 874, 887, 898, 914, 922, 929, 937, 944, 953], "q = (1, 0, 0)": [28, 39, 46, 49, 51, 58, 64, 68, 70, 70, 73, 84, 89, 91, 97, 110, 113, 120, 123, 131, 134, 140, 145, 145, 202, 206, 208, 214, 226, 235, 243, 244, 249, 251, 281, 285, 301, 304, 340, 341, 344, 363, 400, 405, 421, 422, 429, 432, 448, 448, 481, 481, 482, 483, 807, 807, 867, 881, 881, 902, 916, 923, 924, 935, 947, 953], "q = (0, 0, 1/2)": [29, 29, 33, 33, 46, 46, 59, 59, 71, 71, 82, 82, 91, 91, 106, 106, 113, 113, 126, 126, 139, 139, 150, 150, 200, 200, 207, 207, 236, 236, 244, 244, 252, 252, 293, 293, 316, 316, 323, 323, 349, 349, 403, 403, 422, 422, 431, 431, 447, 447, 480, 480, 483, 483, 806, 806, 875, 875, 883, 883, 914, 914, 928, 928, 942, 942], "q = (1/2, 1/2, 1/2)": [39, 44, 45, 46, 51, 54, 64, 67, 68, 73, 82, 86, 93, 93, 99, 107, 115, 117, 123, 130, 130, 133, 146, 147, 199, 201, 208, 211, 238, 238, 241, 242, 253, 258, 280, 281, 301, 310, 321, 331, 361, 363, 403, 404, 422, 423, 431, 431, 447, 448, 480, 481, 483, 483, 806, 807, 872, 872, 888, 893, 915, 923, 928, 929, 944, 949], "q = (1, 0, 1/2)": [42, 42, 45, 45, 48, 48, 65, 65, 72, 72, 84, 84, 98, 98, 101, 101, 118, 118, 125, 125, 130, 130, 148, 148, 202, 202, 211, 211, 231, 231, 244, 244, 249, 249, 283, 283, 303, 303, 340, 340, 352, 352, 405, 405, 422, 422, 431, 431, 448, 448, 481, 481, 482, 482, 807, 807, 873, 873, 896, 896, 917, 917, 926, 926, 947, 947]}, "dispersion_cm-1": {"(ζ, 0, 0)": {"ζ = 0": [0, 0, 0, 35, 47, 49, 50, 68, 73, 74, 81, 83, 87, 94, 103, 110, 110, 115, 120, 130, 135, 141, 147, 153, 200, 201, 207, 208, 226, 236, 244, 245, 247, 252, 292, 295, 315, 321, 322, 323, 347, 361, 399, 405, 422, 423, 429, 433, 447, 448, 480, 481, 482, 483, 806, 807, 874, 877, 883, 908, 913, 914, 924, 933, 938, 957], "ζ = 1/2*": [17, 30, 41, 46, 48, 52, 59, 69, 71, 74, 76, 85, 87, 90, 95, 110, 110, 117, 120, 132, 135, 142, 145, 148, 203, 206, 207, 209, 231, 232, 241, 242, 250, 250, 290, 291, 305, 306, 334, 336, 346, 362, 400, 405, 422, 422, 429, 433, 447, 448, 481, 481, 483, 483, 806, 806, 870, 879, 882, 906, 915, 917, 924, 934, 943, 955], "ζ = 1": [28, 39, 46, 49, 51, 58, 64, 68, 70, 70, 73, 84, 89, 91, 97, 110, 113, 120, 123, 131, 134, 140, 145, 145, 202, 206, 208, 214, 226, 235, 243, 244, 249, 251, 281, 285, 301, 304, 340, 341, 344, 363, 400, 405, 421, 422, 429, 432, 448, 448, 481, 481, 482, 483, 807, 807, 867, 881, 881, 902, 916, 923, 924, 935, 947, 953]}, "(0, ζ, 0)": {"ζ = 0": [0, 0, 0, 36, 47, 49, 50, 68, 73, 75, 81, 87, 87, 93, 96, 110, 113, 114, 121, 130, 135, 142, 145, 153, 200, 201, 206, 207, 224, 240, 244, 247, 248, 250, 292, 295, 317, 317, 322, 325, 349, 357, 399, 405, 422, 422, 429, 433, 447, 448, 480, 481, 482, 483, 806, 807, 872, 879, 886, 895, 911, 922, 929, 938, 941, 945], "ζ = 1/2*": [27, 40, 44, 46, 49, 60, 62, 66, 71, 74, 78, 86, 87, 94, 98, 107, 112, 117, 123, 127, 131, 142, 144, 148, 198, 201, 206, 214, 237, 239, 240, 242, 253, 257, 278, 279, 306, 307, 323, 331, 362, 364, 399, 406, 421, 423, 429, 433, 446, 449, 480, 481, 483, 483, 806, 807, 871, 873, 886, 898, 913, 923, 931, 937, 944, 952], "ζ = 1": [28, 39, 46, 49, 51, 58, 64, 68, 70, 70, 73, 84, 89, 91, 97, 110, 113, 120, 123, 131, 134, 140, 145, 145, 202, 206, 208, 214, 226, 235, 243, 244, 249, 251, 281, 285, 301, 304, 340, 341, 344, 363, 400, 405, 421, 422, 429, 432, 448, 448, 481, 481, 482, 483, 807, 807, 867, 881, 881, 902, 916, 923, 924, 935, 947, 953]}, "(0, 0, ζ)": {"ζ = 0": [0, 0, 0, 35, 48, 49, 50, 68, 73, 74, 81, 83, 88, 94, 94, 110, 113, 115, 120, 130, 135, 141, 153, 157, 200, 201, 207, 207, 236, 236, 245, 245, 247, 257, 292, 295, 315, 318, 322, 322, 347, 352, 401, 405, 422, 423, 429, 433, 447, 448, 480, 481, 482, 483, 806, 807, 874, 875, 883, 886, 912, 914, 924, 929, 938, 946], "ζ = 1/4*": [17, 18, 31, 34, 46, 48, 48, 66, 72, 74, 81, 83, 91, 93, 95, 110, 112, 118, 118, 132, 134, 142, 150, 155, 200, 201, 207, 207, 236, 236, 244, 245, 249, 255, 292, 295, 315, 317, 323, 323, 348, 351, 401, 405, 422, 423, 430, 432, 447, 448, 480, 481, 482, 483, 806, 806, 875, 875, 882, 885, 913, 914, 925, 929, 939, 945], "ζ = 1/2": [29, 29, 33, 33, 46, 46, 59, 59, 71, 71, 82, 82, 91, 91, 106, 106, 113, 113, 126, 126, 139, 139, 150, 150, 200, 200, 207, 207, 236, 236, 244, 244, 252, 252, 293, 293, 316, 316, 323, 323, 349, 349, 403, 403, 422, 422, 431, 431, 447, 447, 480, 480, 483, 483, 806, 806, 875, 875, 883, 883, 914, 914, 928, 928, 942, 942]}}, "density_of_states": {"bin_width_cm-1": 50, "percent_of_modes": [7, 15, 14, 1, 13, 5, 6, 3, 12, 6, 0, 0, 0, 0, 0, 0, 3, 6, 9, 1]}, "mean_frequency_cm-1": 349, "mean_frequency_by_element_cm-1": {"Li": 282, "Ba": 77, "B": 650, "S": 255}, "debye_temperature_of_the_mean_frequency_K": 669, "widest_gap_cm-1": 323, "branch_groups": [{"branches": 24, "range_cm-1": [0, 157], "kinetic_energy_percent": {"S": 68, "Ba": 25}}, {"branches": 4, "range_cm-1": [198, 215], "kinetic_energy_percent": {"S": 78, "Li": 19}}, {"branches": 6, "range_cm-1": [224, 259], "kinetic_energy_percent": {"S": 67, "Li": 23}}, {"branches": 8, "range_cm-1": [272, 366], "kinetic_energy_percent": {"S": 50, "Li": 43}}, {"branches": 2, "range_cm-1": [399, 406], "kinetic_energy_percent": {"B": 83, "S": 16}}, {"branches": 4, "range_cm-1": [421, 433], "kinetic_energy_percent": {"B": 60, "S": 39}}, {"branches": 2, "range_cm-1": [446, 449], "kinetic_energy_percent": {"B": 64, "S": 36}}, {"branches": 4, "range_cm-1": [480, 483], "kinetic_energy_percent": {"S": 98}}, {"branches": 2, "range_cm-1": [806, 807], "kinetic_energy_percent": {"B": 77, "S": 23}}, {"branches": 10, "range_cm-1": [867, 957], "kinetic_energy_percent": {"B": 84, "S": 15}}], "zero_point_energy_meV_per_atom": 64.9, "vibrational_free_energy_meV_per_atom": {"50 K": 64, "100 K": 61, "200 K": 46, "298 K": 24, "600 K": -82, "1000 K": -276}, "vibrational_entropy_J_per_K_mol_atoms": {"50 K": 3.8, "100 K": 9.3, "200 K": 18.5, "298 K": 25.6, "600 K": 40.4, "1000 K": 52.4}, "isochoric_heat_capacity_J_per_K_mol_atoms": {"50 K": 5.7, "100 K": 10.5, "200 K": 16.1, "298 K": 19.1, "600 K": 22.9, "1000 K": 24.1}, "isochoric_specific_heat_at_298_K_J_per_g_K": 0.57, "mean_on_site_force_constant_N_per_m": {"Li": 35, "Ba": 62, "B": 323, "S": 204}, "rms_displacement_along_one_axis_at_298_K_Å": {"Li": 0.169, "Ba": 0.14, "B": 0.135, "S": 0.158}, "rms_displacement_along_one_axis_at_0_K_Å": {"Li": 0.1, "Ba": 0.045, "B": 0.065, "S": 0.063}, "rms_displacement_by_axis_at_298_K_Å": {"Li": {"a": 0.151, "b": 0.156, "c": 0.196}, "Ba": {"a": 0.138, "b": 0.134, "c": 0.146}, "B": {"a": 0.12, "b": 0.119, "c": 0.161}, "S": {"a": 0.124, "b": 0.12, "c": 0.212}}}, "structure": {"cell": {"a": 15.182, "b": 8.879, "c": 8.284, "beta": 117.45}, "sites": [["Li", "4a", 0, 0.1007, 0], ["Ba", "4a", 0.1577, 0.379, 0.4544], ["B", "4a", 0.1973, 0.042, 0.8814], ["B", "4a", 0.3281, 0.315, 0.9048], ["B", "4a", 0.417, 0.0003, 0.98], ["S", "4a", 0.0209, 0.3819, 0.0247], ["S", "4a", 0.0822, 0.0375, 0.3443], ["S", "4a", 0.2061, 0.2466, 0.8654], ["S", "4a", 0.2982, 0.0888, 0.4245], ["S", "4a", 0.3279, 0.4921, 0.3475], ["S", "4a", 0.4404, 0.202, 0.9879]], "relaxed_in": "r²SCAN", "starting_structure": "a measured one from the Crystallography Open Database"}, "ground_state": {"method": "r²SCAN", "program": "dft", "energy_above_hull_meV_per_atom": 0, "magnetic_order": "none"}, "notes_on_the_results": {"notes": ["The zone's boundary is listed only where a wave doubles the cell. The softest mode there has 49% of its kinetic energy on Ba and 46% on S, and moves the atoms mostly along c."]}, "run_times": {"this_property": ["r²SCAN single point (22 atoms, 48 k-points): 31 s on 4 vCPUs (AMD EPYC).", "r²SCAN single point, 300 runs: from 7 s (22 atoms, 48 k-points) to 30 s (44 atoms, 24 k-points) on 16 vCPUs, summing to 89 min.", "r²SCAN DFPT permittivity and Born charges with their ground state (22 atoms, 24 k-points, further k-points of its own for the field's response): 17 s on 16 vCPUs (AMD EPYC).", "phonopy, phonon spectrum and thermal properties from given force constants (22 atoms): 13 s on 4 vCPUs (Intel Xeon).", "phonopy, phonon density of states from given force constants (22 atoms): 4 s on 4 vCPUs (Intel Xeon).", "phonopy, phonon dispersion from given force constants (22 atoms): 2 s on 4 vCPUs (Intel Xeon).", "Together these used 24 vCPU-hours."]}}